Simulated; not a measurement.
{"formula": "Sb2TeSe2", "space_group": "R-3m", "property": "surface energy and band edges", "of": {"face": "(0 1 -1 5)", "termination": "Se, with Sb2Te at 0.20 Å beneath it as cut"}, "method": {"name": "r²SCAN+rVV10 on a slab, with HSE06 for the band edges that are marked so", "program": "dft", "known_error": "In our tests on ten faces, ionisation energies were on average 0.4 eV off in HSE06 and 0.8 in r²SCAN, and up to 1.1 and 1.7 too low (MgO), and seven faces' affinities 0.3 and 0.4 eV off on average, and up to 0.9 and 1.2; the surface energy is untested."}, "notes": ["Layers, chains or molecules can stay where the learned potential left them, with forces under the limit, so the outer atoms' moves are unsure.", "The cut breaks 4.2 Sb–Se (2.81 Å) and 4.2 Sb–Te (3.15 Å) bonds per nm², for the two new faces together.", "The slab is bare and stoichiometric. A learned potential (PET-OMat) chose its cut and starting positions, from which r²SCAN+rVV10 relaxed it, with its middle held. A reconstruction may have been missed.", "The remaining notes are on the crystal's structure and ground state.", "The ground state's two gaps alone don't show whether spin–orbit coupling has inverted the bands.", "Without spin–orbit coupling, a narrow gap in r²SCAN+rVV10 of a compound of Sb, Te, Hg or Tl can be too wide as well as too narrow.", "With spin–orbit coupling a gap in r²SCAN+rVV10 is usually too narrow, unless the bands are inverted, so it needn't be nearer the real one than the gap without."], "caution": "Some of these results are doubtful; see the notes after them.", "values": {"surface_energy_J_per_m2": 0.3, "ionisation_energy_eV": 4.7, "electron_affinity_eV": 4.19, "ionisation_energy_hse06_eV": 4.78, "electron_affinity_hse06_eV": 4.06, "gap_at_face_eV": 0.51, "tensile_surface_stress_averaged_over_directions_N_per_m": 0.0, "outer_atoms_move_out_from_slab_middle_A": {"Se": -0.09}}, "structure": {"cell": {"a": 4.117, "c": 29.586}, "sites": [["Sb", "6c", 0, 0, 0.403], ["Te", "3a", 0, 0, 0], ["Se", "6c", 0, 0, 0.2131]], "relaxed_in": "r²SCAN+rVV10", "starting_structure": "a calculated one from the Materials Project", "slab": {"atoms": 35, "thickness_A": 21.4, "surface_cell": {"a": 4.12, "b": 11.7, "gamma": 79.9}}}, "ground_state": {"method": "r²SCAN+rVV10", "program": "dft", "energy_above_hull_meV_per_atom": 47, "magnetic_order": "none"}, "notes_on_the_results": {"notes": ["The values leave out spin–orbit coupling, which takes the crystal's gap from 0.51 to 0.35 eV, and can move both band edges. If it inverts the bands, the real face may have states that cross the gap.", "The remaining notes are on the crystal's structure and ground state.", "Another structure of this formula, one from the Materials Project in space group R3m, lies 38 meV per atom below the crystal."]}, "run_times": {"this_property": ["The learned potential PET-OMat, first guess at the structure, which DFT may not use (5 atoms): 12 s on 4 vCPUs (Intel Xeon).", "The learned potential PET-OMat, screening and relaxations of candidate slabs, 3 runs (at most 128 atoms): from 37 s (1 face) to 2.4 min (14 faces) on 16 vCPUs (AMD EPYC), summing to 3.9 min.", "r²SCAN+rVV10 relaxation in a fixed cell (10 atoms, 36 k-points, cell with vacuum, 5 steps): 80 s on 4 vCPUs (AMD EPYC).", "r²SCAN+rVV10 relaxation in a fixed cell, 5 runs (cell with vacuum): from 27 s (15 atoms, 36 k-points, 2 steps) to 9.1 min (40 atoms, 12 k-points, 6 steps) on 16 vCPUs (AMD EPYC), summing to 31 min.", "r²SCAN+rVV10 single point, 6 runs: from 13 s (5 atoms, 196 k-points) to 25 s (15 atoms, 49 k-points, cell with vacuum) on 4 vCPUs (AMD EPYC), summing to 1.8 min.", "r²SCAN+rVV10 single point, 6 runs (cell with vacuum): from 38 s (25 atoms, 8 k-points) to 93 s (40 atoms, 21 k-points) on 16 vCPUs (AMD EPYC), summing to 6.3 min.", "r²SCAN+rVV10 single point with band energies, 3 runs (cell with vacuum): from 20 s (15 atoms, 49 k-points, bands at 16 k-points) to 2.9 min (35 atoms, 21 k-points, bands at 26 k-points) on 16 vCPUs (AMD EPYC), summing to 5.7 min.", "r²SCAN+rVV10 single point with band energies, 2 runs (5 atoms, bands at 1 k-point): 10 s (144 k-points) and 11 s (121 k-points) on 4 vCPUs (AMD EPYC).", "HSE06 single point with band energies (5 atoms, 121 k-points, bands at 7 k-points): 2.3 min on 16 vCPUs (AMD EPYC).", "HSE06 single point, 3 runs (cell with vacuum): from 28 s (10 atoms, 16 k-points) to 2.0 h (30 atoms, 8 k-points) on 16 vCPUs (AMD EPYC), summing to 2.3 h.", "Together these used 50 vCPU-hours.", "These runs were for 3 cuts of its faces together."]}}